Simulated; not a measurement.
{"formula": "CsSmSiS4", "space_group": "P2_12_12_1", "property": "point defect", "of": {"defect": "F on S's site", "site": ["S", "4a", 0.0517, 0.5147, 0.0933]}, "method": {"name": "r²SCAN+rVV10 supercell at one k-point, searched from several starting structures in PBEsol, corrected for its size, and set against HSE06's band edges", "program": "VASP 6.6.1, with our DFT code for the band edges and the permittivity, and pydefect 0.10.1 for the correction"}, "notes": ["Charges from +1 to −1 were calculated, in a supercell of 112 atoms whose images lie 13.4 Å apart. There, at one mean-value k-point, away from Γ, VASP relaxed 13 defect structures with PBEsol, and then, with r²SCAN+rVV10, the best at each charge that the defect held. A relaxation stops, often at its first step in the second functional, once it is predicted to gain under 4 meV more in the first or 8 meV in the second, and that gain is counted. One that runs out of steps may have up to 50 meV left. The size correction (after Kumagai and Oba) uses a static permittivity of 6.3 to 11.0 by axis. Of three sites it is on the one that is lowest at a charge of +1, by 0.01 and 0.16 eV in PBEsol. Its other charges were started only there, and on another site its levels may differ. Of the four sites that S has, only three were calculated.", "The competing phases have Sm only as trivalent, so a real phase with another valence could raise the defect's least cost.", "The remaining notes are on the crystal's structure and ground state.", "Sm is calculated as trivalent, with its 4f electrons held in the core, so their moment and levels are left out. Its PAW file is pslibrary's, regenerated with an added f projector that was set by agreement with VASP.", "Sm's empty 4f level may really lie below the conduction band, and narrow the gap.", "The gap in r²SCAN+rVV10 is usually too narrow, unless a real 4f level lies inside it."], "caution": "Some of these results are doubtful; see the notes after them.", "structure": {"cell": {"a": 6.378, "b": 6.708, "c": 17.629}, "sites": [["Cs", "4a", -0.0032, 0.0098, 0.0325], ["Sm", "4a", 0.2069, 0.5164, 0.728], ["Si", "4a", 0.2109, 0.0182, 0.3353], ["S", "4a", 0.0517, 0.5147, 0.0933], ["S", "4a", 0.0698, 0.7489, 0.8564], ["S", "4a", 0.1061, 0.246, 0.8482], ["S", "4a", 0.1181, 0.0651, 0.221]], "relaxed_in": "r²SCAN+rVV10", "starting_structure": "a measured one from the Crystallography Open Database"}, "values": {"host_band_gap_eV": 3.82, "stable_charges": [1, -1], "transition_levels": [{"charges": "+1/-1", "above_valence_band_eV": 2.84, "below_conduction_band_eV": 0.98}], "formation_energy_with_fermi_level_at_valence_band_top_eV": {"+1": -1.07, "-1": 4.62}, "formation_energy_with_fermi_level_in_mid_gap_eV": 0.84, "growth_for_these_energies": {"favours_the_defect": "most", "chemical_potentials_from_elements_at_0_K_eV": {"F": -4.68, "S": -1.48}, "in_equilibrium_with": ["elemental Si", "solid SmF₃ from the Materials Project", "solid Cs₂SiS₃ from the Materials Project", "solid SmSF from the Materials Project"]}}, "ground_state": {"method": "r²SCAN+rVV10", "program": "our DFT code", "energy_above_hull_meV_per_atom": 0, "magnetic_order_without_4f_moments": "none"}, "notes_on_the_results": {"notes": ["Aligned by the mean electrostatic potential, HSE06's valence-band top lies 0.41 eV below r²SCAN+rVV10's, and its conduction-band bottom 0.23 eV above r²SCAN+rVV10's, whose gap is 3.17 eV with the supercell's settings. The 4f electrons of Sm are held in the core, so any band edge, level or trapping that they would bring is left out. Unless it is said below, a deep level stays put while those edges move, so its depth changes by that edge's shift.", "The level (+1/−1) takes more than one electron at once (negative U), and there the charge 0 lies 0.30 eV higher with its electron self-trapped (and its self-interaction taken out).", "At a charge of +1, it has 1 Si at 1.69 Å and 1 Sm at 2.63 Å, where S had 1 Si at 2.10 Å and 1 Sm at 2.84 Å, and lies 0.6 Å off the site. At a charge of −1, it has 1 Sm at 2.17 Å, 2 Cs at 2.93 to 3.08 Å and 1 Si at 2.97 Å, where S had 1 Si at 2.10 Å and 1 Sm at 2.84 Å, and lies 1.2 Å off the site.", "The following capture's numbers are only for information, and aren't settled, since one of its two states is never stable. At a charge of 0 the defect can capture a hole from the valence-band top, which frees 3.14 eV. The atoms then move, by 4.2 amu^½ Å in mass-weighted distance, and give 0.84 eV to phonons, so the emission peaks at 2.30 eV. Of that relaxation, 0.16 eV is the correction for the cell's size, mostly for the ions' polarisation beyond it. The motion and its forces are only those within the cell. By the forces that set off that motion, the phonons' mean energy is 39 meV, and so the Huang–Rhys factor is 22. That makes the band 0.43 eV wide at half its height in the cold, and 0.53 eV at 300 K. The two states' parabolas cross 1.6 eV up, which is the classical barrier to capture without light. Any error in HSE06's gap passes into these energies. This capture is at the level (+1/0), 3.14 eV above the valence-band top and 0.68 eV below the conduction-band bottom. That isn't among the levels above, since the state at a charge of 0 misses being stable by 0.30 eV where it comes nearest. In that state the electron traps itself. 49% of its orbital is on one Sm, with 12% on one Si and 22% in all on three S nearby. The Sm's 7 bonds to S, of 2.80 to 3.06 Å, change by between −0.05 and +0.10 Å. Farther out, one Si at 3.33 Å moves most, by 0.28 Å inwards.", "With the Fermi level at the valence-band top, the formation energy is 2.07 eV at a charge of 0. By these runs that charge is never stable.", "F₂ is taken as no richer than at 1000 K and 1 bar, and all else is at 0 K. With the Fermi level less than 1.07 eV above the valence-band top its energy is below zero, so it would form until it had pushed the Fermi level back.", "Only the nearest neighbours are listed, so longer bonds may be left out. HSE06 often makes so wide a gap too narrow, by a few tenths of an eV or, in the widest, by over 2 eV, so levels may lie further from one edge or both than is given, and one just inside the true gap may be missed. The edges' error also passes into the formation energies of charged states, and of those with a shallow or localised carrier."], "on_the_method": {"known_error": "Twenty donors' levels were 0.15 eV from measured ones on average, but the seven deeper than 0.1 eV were 0.4 off and the worst 1.4; formation energies were 0.5 eV off for Schottky and Frenkel pairs, nearly all in halides, and a like calculation of neutral oxygen vacancies was 0.8 eV off."}}, "run_times": {"this_property": ["Our DFT code, r²SCAN single point, 2 runs (28 atoms): 24 s (12 k-points) and 89 s (60 k-points) on 4 vCPUs (Intel Xeon).", "Our DFT code, r²SCAN single point with band energies, 3 runs (28 atoms): from 26 s (12 k-points, bands at 13 k-points) to 70 s (36 k-points, bands at 4 k-points) on 4 vCPUs, summing to 2.3 min.", "Our DFT code, HSE06 single point with band energies (28 atoms, 8 k-points, bands at 2 k-points): 3.4 min on 32 vCPUs (Intel Xeon).", "Our DFT code, r²SCAN DFPT Γ-point phonons, permittivity and Born charges with their ground state (28 atoms, 12 k-points, 72-point k-mesh for the field's response in a reduced basis): 9.1 min on 16 vCPUs (AMD EPYC).", "pydefect, finite-size charge corrections, 15 runs: 2 to 3 s each on 4 vCPUs, summing to 38 s.", "Its runs, timed or not, include those on the perfect crystal, and any on an element, but not those behind its hull of competing phases."]}}